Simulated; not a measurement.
{"formula": "In1.5Al0.5O3", "space_group": "R-3c", "property": "random alloy", "of": {"alloy": "(In1-xAlx)2O3", "x": 0.25}, "method": {"name": "r²SCAN on a special quasirandom cell of 120 atoms, at 0 K and without the entropy of mixing; the gap is HSE06's without spin–orbit coupling, self-consistent on one k-point, plus what a dense mesh adds in the end members, and with degenerate band edges averaged", "program": "The DFT code, and icet 4.0 for the arrangement", "known_error": "In our tests on 31 oxides and halides of Zn, Cd, Ga, In, Ge, Sn or Sb, HSE06's gap was nearly always narrower than the measured one, by 0.55 eV on average."}, "notes": ["The distances are means over each shared site's 6 nearest atoms.", "The formation energy is relative to fcc Al, tetragonal In and O₂ molecules."], "caution": "Some of these results are doubtful; see the notes after them.", "structure": {"cell": {"a": 5.336, "c": 14.212}, "sites": [[{"In": 0.75, "Al": 0.25}, "12c", 0, 0, 0.1425], ["O", "18e", 0.3, 0, 0.25]], "relaxed_in": "r²SCAN", "starting_structure": "one between the relaxed In2O3 and Al2O3, both begun in the structure of In2O3, which is a measured one from the Crystallography Open Database"}, "values": {"band_gap_eV": 3.21, "band_gap_with_spin_orbit_eV": 3.21, "gap_type": null, "bowing_at_this_x_eV": null, "end_members_gaps_in_this_structure_eV": {"In2O3": 2.74, "Al2O3": 8.1}, "mixing_energy_meV_per_atom": 69.8, "interaction_parameter_eV_per_shared_site": 0.93, "formation_energy_eV_per_atom": -2.129, "density_g_per_cm3": 6.64, "volume_Å3_per_atom": 11.68, "volume_above_vegards_law_percent": 0.9, "mean_nearest_neighbour_distances_Å": {"In–O": 2.18, "Al–O": 2.0}}, "ground_state": {"method": "r²SCAN", "program": "dft", "energy_above_hull_meV_per_atom": 86}, "notes_on_the_results": {"notes": ["The valence top has only 13% of its weight at Γ, unlike an end member's, so the gap counts as neither direct nor indirect. It may be narrower in a larger cell.", "The bowing has no value, since a band edge is unlike the end members'. Taken as they stand, the gaps would give 4.67 eV.", "Among measured and predicted phases the hull is of In2O3 (Ia-3) and Al2O3 (R-3c), and lies 16 meV per atom below the end members in this structure, from which the mixing energy is taken.", "The structure is the supercell's average, in In2O3's symmetry, and the atoms lie up to 0.36 Å from its sites. A learned potential took the relaxation's first steps, and DFT finished it.", "Another structure of this formula, one from Alexandria in space group R-3, lies 61 meV per atom below the crystal. That structure has a formation energy of −2.190 eV per atom and 11.8 Å³ per atom, and is listed with 20 atoms in its primitive cell. On its own mesh of k-points, that structure's gap is 2.4 eV in r²SCAN."]}, "run_times": {"this_property": ["r²SCAN single point, 2 runs (10 atoms): 4 s (7×7×7 k-mesh) and 5 s (4×4×4 k-mesh, spin-polarised) on 4 vCPUs (AMD EPYC).", "r²SCAN relaxation (10 atoms, 4×4×4 k-mesh, 4 steps): 4 s on 4 vCPUs (AMD EPYC).", "r²SCAN single point with band energies, 3 runs (10 atoms, 4×4×4 k-mesh): from 4 s (bands at 21 k-points) to 7 s (bands at 19 k-points) on 4 vCPUs (AMD EPYC), summing to 16 s.", "The learned potential PET-MAD, first guess at the structure, which DFT may not use (10 atoms): 11 s on 4 vCPUs (Intel Xeon).", "r²SCAN single point, 4 runs (10 atoms): from 6 s (100 k-points, spin-polarised) to 10 s (96 k-points) on 4 vCPUs (Intel Xeon), summing to 31 s.", "r²SCAN relaxation (10 atoms, 100 k-points, 5 steps): 8 s on 4 vCPUs (Intel Xeon).", "r²SCAN relaxation (120 atoms, 2×2×2 k-mesh, 5 steps): 1.9 min on 16 vCPUs (Intel Xeon).", "r²SCAN single point with band energies, 4 runs (10 atoms): from 4 s (12 k-points, bands at 3 k-points) to 8 s (100 k-points, bands at 101 k-points) on 4 vCPUs (Intel Xeon), summing to 22 s.", "r²SCAN single point with band energies (120 atoms, 1 k-point, bands at 10 k-points): 87 s on 16 vCPUs (Intel Xeon).", "The learned potential PET-MAD, relaxations of the shaken end members, with the choice of their supercell (120 atoms): 38 s on 4 vCPUs (Intel Xeon).", "HSE06 single point with band energies, 4 runs (10 atoms, bands at 3 k-points): from 10 s (4×4×4 k-mesh) to 25 s (12 k-points) on 16 vCPUs (Intel Xeon), summing to 67 s.", "icet and the learned potential PET-MAD, search for a special quasirandom structure, and its relaxation to start DFT from (120 atoms): 98 s on 4 vCPUs (AMD EPYC).", "r²SCAN+SOC single point with band energies, 2 runs (10 atoms, 12 k-points, bands at 3 k-points): 7 to 12 s each on 4 vCPUs (Intel Xeon).", "HSE06 single point with unfolded bands (120 atoms, 1 k-point, bands at 3 k-points): 24 min on 16 vCPUs (Intel Xeon).", "Together these used 7.9 vCPU-hours.", "Its runs, timed or not, include those on its pure end members."]}}